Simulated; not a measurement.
{"formula": "Be2PN3", "space_group": "Cmc2_1", "property": "point defect", "of": {"defect": "interstitial Cu"}, "method": {"name": "r²SCAN supercell at one k-point, searched from several starting structures in PBEsol, corrected for its size, and set against HSE06's band edges", "program": "VASP 6.6.1, with our DFT code for the band edges and the permittivity, and pydefect 0.10.1 for the correction"}, "notes": ["Charges from +3 to −1 were calculated, in a supercell of 96 atoms whose images lie 9.7 Å apart. There, at one mean-value k-point, away from Γ, VASP relaxed 13 defect structures with PBEsol, and then, with r²SCAN, the best at each charge that the defect held. A relaxation stops, often at its first step in the second functional, once it is predicted to gain under 4 meV more in the first or 8 meV in the second, and that gain is counted. One that runs out of steps may have up to 50 meV left. The size correction (after Kumagai and Oba) uses a static permittivity of 8.3 to 9.4 by axis.", "The remaining notes are on the crystal's structure and ground state.", "The gap in r²SCAN is typically 20 to 30% too narrow, by our tests."], "caution": "Some of these results are doubtful; see the notes after them.", "structure": {"cell": {"a": 8.428, "b": 4.873, "c": 4.564}, "sites": [["Be", "8b", 0.1714, 0.1613, 0], ["P", "4a", 0, 0.3236, 0.484], ["N", "4a", 0, 0.3509, 0.8554], ["N", "8b", 0.16, 0.1733, 0.3794]], "relaxed_in": "r²SCAN", "starting_structure": "a calculated one, made by putting other elements into a structure from the Materials Project or the Crystallography Open Database and relaxing it with the learned potential PET-OMat"}, "values": {"host_band_gap_eV": 6.33, "stable_charges": null, "transition_levels": [{"charges": "+3/+2", "above_valence_band_eV": 0.27, "below_conduction_band_eV": 6.06}, {"charges": "+2/+1", "above_valence_band_eV": 1.12, "below_conduction_band_eV": 5.2}, {"charges": "+1/0", "above_valence_band_eV": null, "below_conduction_band_eV": null}, {"charges": "0/-1", "above_valence_band_eV": null, "below_conduction_band_eV": null}], "formation_energy_with_fermi_level_at_valence_band_top_eV": {"+3": 1.74, "+2": 2.01, "+1": 3.13, "0": null, "-1": 14.32}, "formation_energy_with_fermi_level_in_mid_gap_eV": 6.3, "growth_for_these_energies": {"favours_the_defect": "most", "chemical_potentials_from_elements_at_0_K_eV": {"Cu": 0.0}, "in_equilibrium_with": ["elemental Cu"]}, "unpaired_electrons": {"+3": 2, "+2": 1, "+1": 0, "0": 1, "-1": 0}}, "ground_state": {"method": "r²SCAN", "program": "our DFT code", "energy_above_hull_meV_per_atom": 0, "magnetic_order": "none"}, "notes_on_the_results": {"notes": ["Aligned by the mean electrostatic potential, HSE06's valence-band top lies 0.71 eV below r²SCAN's, and its conduction-band bottom 0.08 eV above r²SCAN's, whose gap is 5.53 eV with the supercell's settings. Unless it is said below, a deep level stays put while those edges move, so its depth changes by that edge's shift.", "The charges' crossing (+1/−1) lies 5.59 eV above the valence-band top.", "At a charge of +1, it has 3 N at 1.78 to 2.09 Å and 2 Be at 1.93 to 2.16 Å, and one Be atom has moved 1.0 Å away from it. At a charge of +2, with one unpaired electron and 50% of the atoms' spin on one Cu, it has 4 N at 1.78 to 2.12 Å and 1 Be at 2.00 Å, and one Be atom has moved 1.0 Å away from it. At a charge of +3, with two unpaired electrons and 53% of the atoms' spin on one Cu and one N, it has 5 N at 1.82 to 2.14 Å and 3 Be at 2.09 to 2.21 Å, and one Be atom has moved 1.0 Å away from it. At a charge of −1, it has 3 N at 1.84 to 1.94 Å, 4 Be at 2.06 to 2.22 Å and 1 P at 2.09 Å, and one N atom has moved 0.7 Å off its site. At a charge of 0 the defect has the localised electron. 27% of its orbital is on one Cu, with 18% on one P and 37% in all on three N nearby. The Cu's 5 bonds to N, of 1.78 to 2.38 Å, change by between −0.03 and +0.19 Å.", "The following capture's numbers are only for information, and aren't settled, since the energy of one of its two charges isn't. At a charge of 0 the defect can capture a hole from the valence-band top, which frees 5.19 eV. The atoms then move, by 2.0 amu^½ Å in mass-weighted distance, and give 1.71 eV to phonons, so the emission peaks at 3.48 eV. Of that relaxation, 0.24 eV is the correction for the cell's size, mostly for the ions' polarisation beyond it. The motion and its forces are only those within the cell. By the forces that set off that motion, the phonons' mean energy is 80 meV, and so the Huang–Rhys factor is 21. That makes the band 0.87 eV wide at half its height in the cold, and 0.91 eV at 300 K. The two states' parabolas cross 1.8 eV up, which is the classical barrier to capture without light. Any error in HSE06's gap passes into these energies.", "Where Cu has a partly filled d or f shell, its levels are less sure, since r²SCAN misplaces such a shell. That near the valence-band top, and at so high a charge, (+3/+2) may not lie in the gap at all, given the error of the correction for the cell's size.", "At a charge of 0 the electron settles deeply on Cu, whose empty levels r²SCAN may put far too low, so that charge's energy and levels aren't settled.", "These numbers aren't settled, and are only for information. The charges that came out stable are +3, +2, +1, 0 and −1. With the Fermi level at the valence-band top, the formation energy came out at 8.32 eV at a charge of 0. A localised carrier's energy is from an orbital of the distorted cell without it, and moves with its band edge from r²SCAN to HSE06. Counted from the valence-band top, the runs put the level (+1/0) at 5.19 eV and the level (0/−1) at 5.99 eV.", "The size correction reaches 2.6 eV, so the energy at a charge of +3 is less sure. The level (+3/+2) lies inside r²SCAN's own valence band, and would leave the gap if it moved with that edge to HSE06's. Each charge's spin was chosen at a k-point that splits degenerate levels, and in PBEsol unless another came close there, so a higher one may be the true one. Only its likeliest places were calculated, so a lower one may have been missed. Only the nearest neighbours are listed, so longer bonds may be left out. HSE06 often makes so wide a gap too narrow, by a few tenths of an eV or, in the widest, by over 2 eV, so levels may lie further from one edge or both than is given, and one just inside the true gap may be missed. The edges' error also passes into the formation energies of charged states, and of those with a shallow or localised carrier."], "on_the_method": {"known_error": "This sort of defect wasn't checked systematically, but donors' levels deeper than 0.1 eV were 0.4 eV from measured ones on average, and anion vacancies' 0.6 eV; formation energies were 0.5 eV off for Schottky and Frenkel pairs, nearly all in halides, and a like calculation of neutral oxygen vacancies was 0.8 eV off."}}, "run_times": {"this_property": ["Our DFT code, r²SCAN single point (12 atoms, 90 k-points): 3 s on 4 vCPUs (AMD EPYC 9R45).", "Our DFT code, HSE06 single point with band energies (12 atoms, 64 k-points, bands at 4 k-points): 15 s on 16 vCPUs (AMD EPYC).", "Our DFT code, r²SCAN single point with band energies (12 atoms, 216 k-points, bands at 4 k-points): 4 s on 4 vCPUs (AMD EPYC 9R45).", "Our DFT code, r²SCAN DFPT Γ-point phonons, permittivity and Born charges with their ground state (12 atoms, 90 k-points, further k-points of its own for the field's response): 14 s on 16 vCPUs (AMD EPYC).", "pydefect, finite-size charge corrections, 20 runs: 2 to 3 s each on 4 vCPUs (Intel Xeon), summing to 41 s.", "Its runs, timed or not, include those on the perfect crystal, and any on an element, but not those behind its hull of competing phases."]}}